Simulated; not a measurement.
{"formula": "Cu7Al", "space_group": "Fm-3m", "property": "vacancy", "of": {"defect": "Cu vacancy", "site": ["Cu", "4a", 0, 0, 0], "charge": 0}, "method": {"name": "r²SCAN supercell, relaxed in a fixed cell", "program": "dft", "known_error": "In 25 pure metals the vacancy's energy was 0.3 eV from the measured one on average and up to 1.1 eV off; no alloy or metallic compound was checked, and of magnetic compounds only two oxides, whose O vacancies were 0.3 and 0.9 eV too high."}, "notes": ["It is in a supercell of 64 atoms that repeats every 10.2 Å.", "An element's sites are numbered in the order in which the structure lists them."], "caution": "Some of these results are doubtful; see the notes after them.", "structure": {"cell": {"a": 7.222}, "sites": [["Cu", "4a", 0, 0, 0], ["Cu", "24d", 0, 0.25, 0.25], ["Al", "4b", 0.5, 0.5, 0.5]], "relaxed_in": "r²SCAN", "starting_structure": "a calculated one from the Alexandria database"}, "values": {"formation_energy_with_its_atom_put_in_its_element_eV": 1.03, "the_same_with_no_atom_moved_eV": 1.06, "element_as": "fcc Cu (space group Fm-3m)", "change_of_net_moment_muB": 0.0}, "ground_state": {"method": "r²SCAN", "program": "dft", "energy_above_hull_meV_per_atom": 9, "magnetic_order": "none"}, "notes_on_the_results": {"notes": ["Of the sites that DFT relaxed, the cheapest is Cu1. The energy with no atom moved is rough, since it adds the gain by relaxing as found on the relaxation's coarser k-points.", "Relaxing moves the nearest atoms: 12 Cu by 0.03 Å inwards.", "The final run's finer k-points raised the vacancy's energy by 0.16 eV, which is included. A learned potential (PET-OMat) gave DFT its first guesses, and found no other low minimum by pushing the atoms around this vacancy. Also relaxed: Cu2, 0.20 eV higher (its largest move is Al's 0.07 Å). That comparison is only on the relaxation's coarser k-points.", "The crystal lies above a mixture that has elemental Cu, so Cu's chemical potential in it may be above the element's, which would raise the energy by as much."]}, "run_times": {"this_property": ["The learned potential PET-OMat, relaxations of a supercell with a vacancy (63 atoms, 2 defect positions): 24 s on 16 vCPUs (Intel Xeon).", "r²SCAN relaxation in a fixed cell, 3 runs (3×3×3 k-mesh, 4 steps): from 52 s (64 atoms) to 87 s (63 atoms) on 4 vCPUs, summing to 3.6 min.", "r²SCAN single point, 8 runs: from 4 s (8 atoms, 6×6×6 k-mesh) to 8.1 min (63 atoms, 6×6×6 k-mesh) on 4 vCPUs, summing to 17 min.", "r²SCAN single point (63 atoms, 3×3×3 k-mesh, spin-polarised): 91 s on 16 vCPUs (Intel Xeon).", "Together these used 1.9 vCPU-hours.", "Its runs, timed or not, include those on the perfect crystal, but not any shared ones behind its element's energy."]}}